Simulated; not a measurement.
{"formula": "YZrNi10", "space_group": "Pmmm", "property": "electric field gradients and quadrupole couplings", "method": {"name": "r²SCAN", "program": "our DFT code", "known_error": "In our tests on 74 crystals, none a known magnet or with a U, 83 quadrupole couplings lay typically 10% from the measured ones, but small ones can be far off, and in four salts with nearly degenerate d orbitals Fe's Mössbauer splittings were mostly 1.6 to 3 times too large."}, "notes": ["The gradients are for atoms at rest. Vzz is the tensor's principal value of largest size. A coupling is the size of eQVzz/h, for the isotope's tabulated quadrupole moment Q (Stone, IAEA, INDC(NDS)-0833, 2021). A site's number counts its element's sites in the structure's order.", "The gradients are those of the magnetic state, whose order, uneven filling of the orbitals or slight distortion can give a site a gradient or an asymmetry that the structure's symmetry forbids. Where it makes a site's atoms differ, the largest is given. An NQR line leaves out the hyperfine field of that order, which would split it."], "caution": "Some of these results are doubtful; see the notes after them.", "structure": {"cell": {"a": 3.916, "b": 4.767, "c": 8.269}, "sites": [["Y", "1a", 0, 0, 0], ["Zr", "1g", 0, 0.5, 0.5], ["Ni", "1d", 0.5, 0, 0.5], ["Ni", "1f", 0.5, 0.5, 0], ["Ni", "2q", 0, 0, 0.3399], ["Ni", "2r", 0, 0.5, 0.175], ["Ni", "4v", 0.5, 0.2533, 0.2559]], "relaxed_in": "r²SCAN", "starting_structure": "a calculated one, made by putting other elements into a structure from the Materials Project or the Crystallography Open Database and relaxing it with the learned potential PET-OMat"}, "values": {"sites": {"Y": {"Vzz_1e21_V_per_m2": 7.03, "asymmetry": 0.02}, "Zr": {"Vzz_1e21_V_per_m2": 9.54, "asymmetry": 0.06, "isotope": "91Zr", "quadrupole_coupling_size_MHz": 40.6, "highest_NQR_line_MHz": 12.2}, "Ni1": {"Vzz_1e21_V_per_m2": -1.42, "asymmetry": 0.94, "Vzz_axis": "along c", "isotope": "61Ni", "quadrupole_coupling_size_MHz": 5.57, "highest_NQR_line_MHz": 3.17}, "Ni2": {"Vzz_1e21_V_per_m2": -1.92, "asymmetry": 0.54, "Vzz_axis": "along c", "isotope": "61Ni", "quadrupole_coupling_size_MHz": 7.53, "highest_NQR_line_MHz": 3.94}, "Ni3": {"Vzz_1e21_V_per_m2": -0.84, "asymmetry": 0.82, "Vzz_axis": "along c", "isotope": "61Ni", "quadrupole_coupling_size_MHz": 3.31, "highest_NQR_line_MHz": 1.83}, "Ni4": {"Vzz_1e21_V_per_m2": -0.8, "asymmetry": 0.11, "Vzz_axis": "along b", "isotope": "61Ni", "quadrupole_coupling_size_MHz": 3.12, "highest_NQR_line_MHz": 1.56}, "Ni5": {"Vzz_1e21_V_per_m2": -1.58, "asymmetry": 0.77, "Vzz_axis": "at 29° to its shortest bond (to Ni)", "isotope": "61Ni", "quadrupole_coupling_size_MHz": 6.19, "highest_NQR_line_MHz": 3.39}}}, "ground_state": {"method": "r²SCAN", "program": "our DFT code", "energy_above_hull_meV_per_atom": 15, "magnetic_order": "ferromagnetic"}, "notes_on_the_results": {"notes": ["By Löwdin's projections, Ni1's d orbitals hold 8.82 electrons, and dxy + dx²−y² − (dxz + dyz)/2 − dz² is +0.08, with z along the axis of Vzz; Ni2's d orbitals hold 8.84 electrons, and dxy + dx²−y² − (dxz + dyz)/2 − dz² is +0.11, with z along the axis of Vzz; Ni5's d orbitals hold 8.83 electrons, and dxy + dx²−y² − (dxz + dyz)/2 − dz² is +0.09, with z along the axis of Vzz. These counts move charge from anions to cations, so they compare only between sites with like neighbours, and to about 0.03 electron. A positive imbalance makes Vzz more positive, but uneven p orbitals, which aren't counted, often outweigh it.", "The gradient at Ni1, Ni2, Ni3, Ni4 and Ni5 is less sure than the known error says. In our repeats of gradients over 0.3 × 10²¹ V/m² that passed our other checks, our DFT code's and VASP's sizes differed by over a quarter at 17 of 48 sites of Ni and 12 of 44 of Ir, against 4% of all others.", "At Y and Zr, a coarser mesh of k-points may change the gradient by up to a quarter, or by 0.04 × 10²¹ V/m² where it is small.", "Where the asymmetry is near 1, Vzz's sign and axis say little.", "The remaining notes are on the crystal's structure and ground state.", "DFT often gives a metal weak moments that the real one lacks, so this one's may not be real."]}, "run_times": {"this_property": ["Our DFT code, r²SCAN single point with electric field gradients, 2 runs (12 atoms, spin-polarised): 45 s (576 k-points) and 89 s (1,200 k-points) on 16 vCPUs (AMD EPYC).", "Our DFT code, r²SCAN single point (12 atoms, 576 k-points, spin-polarised): 57 s on 16 vCPUs (AMD EPYC).", "Together these used 51 vCPU-minutes."]}}